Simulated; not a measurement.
{"formula": "CeCu2Sn2", "space_group": "P4/nmm", "property": "altermagnetism and spin splitting", "method": {"name": "r²SCAN", "program": "dft", "known_error": "Its classing of a given order agreed with a second analysis for all 137 antiferromagnets in our tests, so it is as sure as the calculated order and structure."}, "notes": ["These values belong to the calculated collinear order, which may well not be the real one, and another order would have others.", "The values leave out spin–orbit coupling.", "The remaining notes are on the crystal's structure and ground state.", "r²SCAN leaves the 4f electron of trivalent Ce at the Fermi level, which can make an insulator a metal. A partly filled 4f shell has several states in r²SCAN, and a calculation can end in one that is up to 0.1 eV per atom above the lowest.", "r²SCAN can give a metal moments that are too large, or that the real one lacks, and can choose the wrong order."], "caution": "The crystal's structure or ground state is in some doubt; see the notes after the results.", "structure": {"origin_choice": 2, "cell": {"a": 4.487, "c": 10.491}, "sites": [["Ce", "2c", 0.25, 0.25, 0.2391], ["Cu", "2a", 0.75, 0.25, 0], ["Cu", "2c", 0.25, 0.25, 0.6335], ["Sn", "2b", 0.75, 0.25, 0.5], ["Sn", "2c", 0.25, 0.25, 0.8744]], "relaxed_in": "r²SCAN", "starting_structure": "a calculated one from the Materials Project"}, "values": {"is_altermagnet": false, "largest_spin_moment_within_a_sphere_μB": 1.03}, "ground_state": {"method": "r²SCAN", "program": "dft", "energy_above_hull_meV_per_atom": 0, "magnetic_order": "antiferromagnetic"}, "notes_on_the_results": {"notes": ["In the calculated order, spins are opposed in all of the Ce–Ce pairs at 4.49 Å and in half at 5.94 Å. The real crystal's pattern can be another.", "It isn't an altermagnet, since a translation takes one spin's atoms to the other's, which makes the two spins' bands the same at every k-point. None of the orders that were searched is one.", "The remaining notes are on the crystal's structure and ground state.", "Learned potentials relaxed some other structures of this formula and put them higher, and DFT didn't calculate them, so one may still be lower."]}}